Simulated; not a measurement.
{"material": "amorphous SiO₂/largely crystalline HfO₂ with an oxide layer of 75% Lu and 25% Pm", "family": "dipole layers between amorphous silica and largely crystalline hafnia", "design": {"dopant": "Pm", "codopant": "Lu", "share": 75}, "added_cations_1e14_per_cm2": {"Lu": 5.44, "Pm": 1.81}, "method": "Learned potentials made this structure. NEP89 quenched the two films, and PET-MAD relaxed them, and then, with every mass set to 25 u, melted the middle of the stack at 5000 K, held it at 3200 K for 4.5 ps, cooled it to 1400 K in 9 ps and then to 100 K, and relaxed it. r²SCAN in our DFT code at 500 eV (PAW, Γ point, dipole correction) then relaxed it for up to 12 steps, towards 0.12 eV/Å. Atoms tagged 0 stayed where the potentials put them, and those tagged 2 moved as one body. The undoped stacks' and crystalline oxides' values were calculated beforehand in our DFT code, with the same PAW files. A threshold shift is the vacuum step of a blank, which is the same stack with a layer of HfO₂, less this stack's. The learned potential is poor for open 4f shells, so it melted La in place of Pm, and only the DFT relaxation tells the two apart. There Pm is trivalent, with its 4f electrons held in the core, so their levels are left out of the gap.", "check_against_measurements": "This method missed its check: for six elements, differences between mean shifts were 0.32 V off, where 0.25 was allowed and predicting no change gives 0.44. That supports a large change's direction, and not its size. The other quantities are unchecked. No measured shift was compared for Lu. No measured shift was compared for Pm.", "limits": "There is no silicon channel, gate metal or fixed charge, and the layer was put at the interface by hand. The potentials have no explicit long-range electrostatics. PET-MAD's energies favour large dipoles more than r²SCAN's do, so it probably exaggerates differences between layers. The slab's free faces can set its gap. The melt's height is fixed by an assumed volume for each oxide, which the added thickness mostly repeats.", "note": "This is one small glass. Its step scatters from glass to glass by 0.6 to 1.2 V, depending on the layer, so only the mean of many is a prediction. A state's shares are as our DFT code divides it among the atoms, and another division would give other shares.", "caution": "Some of these results are doubtful; see the notes after them.", "zero_of_the_shifts": "The blank only adds HfO₂ to HfO₂, which should shift nothing, yet its vacuum step lies 0.26 ± 0.05 V from that of the stack with no layer, for an unknown cause. So the zero of these shifts is unsure by about that much, and those from the blank were mostly more negative than the measured ones.", "threshold_shift_of_all_cells_V": {"mean": -0.288, "standard_error": 0.068, "cells": 128, "mean_from_the_stack_with_no_layer": -0.024}, "r2SCAN": {"vacuum_step_hafnia_less_silica_eV": -2.027, "slab_gap_eV": 4.136, "highest_filled_state_shares": {"O": 0.94, "Si": 0.02, "Hf": 0.02, "Pm": 0.0, "Lu": 0.02}, "lowest_empty_state_shares": {"O": 0.39, "Si": 0.0, "Hf": 0.61, "Pm": 0.0, "Lu": 0.0}, "threshold_shift_V": 0.434, "largest_force_left_eV_per_angstrom": 0.042, "dopants": {"Lu": {"effective_coordination_number": 5.33, "oxygen_bond_angstrom": 2.213, "share_of_its_oxygens_on_Si": 0.5, "share_of_its_oxygens_on_Hf": 0.54}, "Pm": {"effective_coordination_number": 5.06, "oxygen_bond_angstrom": 2.37, "share_of_its_oxygens_on_Si": 0.4, "share_of_its_oxygens_on_Hf": 0.6}}, "Si_O_Si_bridges": 42, "oxygens_on_one_Si": 13, "O_O_bonds": 0}, "structure_from_the_learned_potentials": {"cell_angstrom": [10.5, 10.5, 29.0], "elements": "O O O Si O O Si O O Si Si Si O O Si Si O Si O Si O Si Si Si O O Si O Si O O O Si Si O O Si O O Si O O Si O O O O O O O O O O Si O Si Si O O Si O O O O O O O O Si O O O O O O O Hf Hf Hf Hf Hf Hf O Hf O Hf O O O O Hf O Hf O O O Hf O O Hf O O O O O O Hf Hf O O O O Hf Hf O O O O O O O O O O Hf O O O O O Hf Hf Hf Hf O Hf O Hf O O O O O Hf Pm O O O O Lu O O O Lu Lu O Lu Pm O O Lu O Lu O", "tags": "10010000100000111011110111110010001010000100001011110011000110000111010121122221211111121222112222112211111121212121211121222121221122221212122111111111111111111111", "positions_angstrom": [[1.016, 0.085, 12.523], [1.394, 6.51, 7.354], [8.62, 4.161, 5.097], [10.163, 7.675, 10.889], [8.257, 10.079, 8.636], [5.277, 7.773, 5.568], [3.845, 8.242, 6.136], [9.301, 0.424, 6.535], [4.865, 8.445, 9.947], [4.896, 7.31, 8.847], [1.675, 0.043, 8.722], [8.517, 4.153, 8.225], [9.757, 8.275, 7.268], [2.667, 0.768, 7.685], [8.206, 9.892, 10.295], [7.07, 2.12, 10.954], [5.693, 1.695, 11.786], [6.628, 7.547, 6.422], [4.847, 5.856, 9.65], [2.49, 0.311, 11.792], [4.015, 2.18, 9.803], [5.214, 7.667, 15.432], [4.367, 3.67, 6.139], [5.108, 5.533, 11.23], [0.705, 7.884, 12.17], [9.656, 9.196, 10.596], [8.332, 4.929, 11.296], [8.888, 6.809, 11.39], [2.022, 5.938, 5.971], [6.277, 7.185, 7.989], [4.294, 4.709, 14.372], [3.202, 4.806, 6.005], [3.911, 0.792, 6.675], [8.727, 9.536, 7.186], [6.532, 2.53, 9.461], [3.847, 7.892, 7.74], [0.596, 9.1, 13.262], [3.892, 2.138, 5.717], [4.679, 3.568, 7.729], [0.535, 7.675, 8.074], [0.061, 2.708, 6.265], [7.732, 3.374, 11.657], [7.195, 4.681, 5.767], [7.486, 8.92, 6.354], [1.434, 8.998, 8.318], [0.747, 5.16, 5.255], [5.978, 6.43, 16.231], [3.81, 9.864, 5.894], [0.245, 7.043, 9.546], [8.117, 0.909, 10.86], [6.096, 7.715, 14.0], [3.018, 1.845, 12.144], [7.202, 4.192, 7.305], [10.064, 4.243, 5.916], [6.753, 5.595, 11.787], [3.031, 5.607, 14.905], [5.148, 2.332, 8.657], [7.341, 6.294, 5.706], [0.371, 0.977, 8.521], [4.302, 2.47, 11.362], [2.203, 0.102, 10.232], [2.702, 7.331, 5.382], [9.688, 4.899, 7.368], [8.979, 2.593, 8.341], [5.714, 4.137, 5.289], [9.698, 4.663, 12.187], [1.577, 5.754, 14.22], [8.396, 4.869, 9.662], [9.943, 1.676, 7.39], [4.457, 6.608, 12.19], [5.21, 1.019, 7.671], [3.508, 9.803, 12.45], [9.917, 0.896, 23.903], [8.083, 6.843, 18.149], [9.914, 1.849, 20.133], [1.168, 3.29, 21.887], [2.92, 4.707, 22.369], [1.168, 2.044, 23.475], [8.173, 7.289, 23.478], [8.155, 3.108, 19.813], [6.42, 4.708, 22.368], [9.926, 0.461, 18.568], [4.735, 4.165, 18.045], [8.168, 8.253, 19.717], [9.693, 1.588, 16.026], [1.185, 2.871, 19.798], [6.394, 7.21, 19.912], [8.179, 8.538, 21.896], [2.714, 4.74, 16.324], [1.169, 5.817, 22.088], [9.92, 9.953, 22.381], [1.171, 8.539, 21.895], [2.926, 5.468, 18.317], [9.92, 9.712, 20.226], [9.924, 8.585, 23.858], [2.919, 8.587, 23.851], [8.169, 2.042, 23.473], [2.917, 3.34, 23.844], [8.171, 9.702, 18.232], [6.353, 5.838, 18.397], [9.918, 3.338, 23.849], [4.668, 0.569, 22.084], [4.962, 9.15, 15.909], [0.838, 9.523, 18.043], [6.479, 9.713, 20.242], [9.895, 7.189, 19.922], [4.768, 8.555, 19.752], [10.257, 4.917, 14.051], [4.671, 5.821, 22.08], [0.931, 1.721, 18.122], [6.417, 3.338, 23.839], [3.024, 4.629, 20.177], [2.917, 9.955, 22.377], [8.167, 2.895, 16.471], [2.924, 6.144, 23.897], [1.168, 4.262, 18.319], [8.171, 0.565, 22.089], [9.766, 4.414, 20.143], [6.266, 1.641, 16.771], [8.525, 6.118, 14.168], [2.919, 0.899, 23.9], [9.725, 4.382, 16.167], [1.167, 0.567, 22.09], [4.666, 3.295, 21.885], [6.418, 9.956, 22.377], [6.425, 4.503, 20.192], [6.421, 6.145, 23.896], [3.632, 7.097, 15.262], [8.175, 3.29, 21.887], [8.172, 5.818, 22.085], [6.526, 0.426, 18.378], [4.648, 3.117, 19.833], [4.667, 2.045, 23.469], [4.672, 7.291, 23.475], [9.92, 6.143, 23.901], [9.92, 4.704, 22.373], [3.028, 2.032, 19.758], [1.171, 7.29, 23.479], [4.37, 6.899, 18.517], [6.422, 8.587, 23.849], [2.882, 9.162, 20.2], [4.67, 8.543, 21.893], [6.416, 0.898, 23.897], [1.034, 8.402, 19.707], [4.596, 2.849, 15.827], [1.42, 9.293, 14.644], [6.853, 3.58, 15.125], [4.552, 4.045, 11.577], [8.327, 1.762, 18.24], [9.885, 5.672, 18.384], [6.276, 1.915, 19.739], [7.189, 9.082, 11.323], [1.517, 6.873, 18.419], [0.574, 1.056, 14.48], [8.099, 7.946, 13.082], [7.849, 4.24, 18.059], [6.472, 5.402, 14.175], [2.806, 9.671, 16.543], [0.584, 3.106, 14.264], [4.751, 9.978, 18.327], [5.066, 8.604, 11.932], [9.546, 9.334, 13.67], [1.009, 3.105, 16.488], [2.396, 1.44, 15.692]]}, "structure_after_r2SCAN": {"cell_angstrom": [10.5, 10.5, 29.0], "elements": "O O O Si O O Si O O Si Si Si O O Si Si O Si O Si O Si Si Si O O Si O Si O O O Si Si O O Si O O Si O O Si O O O O O O O O O O Si O Si Si O O Si O O O O O O O O Si O O O O O O O Hf Hf Hf Hf Hf Hf O Hf O Hf O O O O Hf O Hf O O O Hf O O Hf O O O O O O Hf Hf O O O O Hf Hf O O O O O O O O O O Hf O O O O O Hf Hf Hf Hf O Hf O Hf O O O O O Hf Pm O O O O Lu O O O Lu Lu O Lu Pm O O Lu O Lu O", "tags": "10010000100000111011110111110010001010000100001011110011000110000111010121122221211111121222112222112211111121212121211121222121221122221212122111111111111111111111", "positions_angstrom": [[0.957, 0.186, 12.518], [1.394, 6.51, 7.354], [8.62, 4.161, 5.097], [10.109, 7.742, 10.89], [8.257, 10.079, 8.636], [5.277, 7.773, 5.568], [3.845, 8.242, 6.136], [9.301, 0.424, 6.535], [4.872, 8.437, 9.951], [4.896, 7.31, 8.847], [1.675, 0.043, 8.722], [8.517, 4.153, 8.225], [9.757, 8.275, 7.268], [2.667, 0.768, 7.685], [8.194, 9.958, 10.289], [7.059, 2.17, 10.953], [5.688, 1.72, 11.777], [6.628, 7.547, 6.422], [4.744, 5.856, 9.605], [2.437, 0.371, 11.796], [4.013, 2.167, 9.795], [4.949, 7.856, 15.329], [4.367, 3.67, 6.139], [5.066, 5.545, 11.158], [0.622, 7.964, 12.206], [9.639, 9.275, 10.617], [8.26, 5.001, 11.236], [8.795, 6.926, 11.364], [2.022, 5.938, 5.971], [6.277, 7.185, 7.989], [3.997, 4.78, 14.244], [3.202, 4.806, 6.005], [3.911, 0.792, 6.675], [8.727, 9.536, 7.186], [6.526, 2.564, 9.458], [3.847, 7.892, 7.74], [0.555, 9.207, 13.264], [3.892, 2.138, 5.717], [4.679, 3.568, 7.729], [0.535, 7.675, 8.074], [0.061, 2.708, 6.265], [7.702, 3.436, 11.657], [7.195, 4.681, 5.767], [7.486, 8.92, 6.354], [1.434, 8.998, 8.318], [0.747, 5.16, 5.255], [5.675, 6.615, 16.15], [3.81, 9.864, 5.894], [0.23, 7.09, 9.569], [8.128, 0.978, 10.849], [5.967, 7.939, 13.975], [3.006, 1.883, 12.132], [7.202, 4.192, 7.305], [10.064, 4.243, 5.916], [6.695, 5.64, 11.649], [2.786, 5.745, 14.748], [5.148, 2.332, 8.657], [7.341, 6.294, 5.706], [0.371, 0.977, 8.521], [4.292, 2.483, 11.347], [2.181, 0.12, 10.238], [2.702, 7.331, 5.382], [9.688, 4.899, 7.368], [8.979, 2.593, 8.341], [5.714, 4.137, 5.289], [9.656, 4.781, 12.064], [1.326, 5.869, 14.078], [8.359, 4.92, 9.62], [9.943, 1.676, 7.39], [4.501, 6.597, 12.212], [5.21, 1.019, 7.671], [3.409, 9.816, 12.456], [9.559, 1.174, 23.757], [7.762, 7.087, 18.023], [9.554, 2.109, 19.976], [0.809, 3.568, 21.742], [2.562, 4.985, 22.223], [0.809, 2.322, 23.329], [7.815, 7.567, 23.332], [7.792, 3.364, 19.672], [6.061, 4.986, 22.222], [9.587, 0.728, 18.368], [4.39, 4.386, 17.901], [7.826, 8.52, 19.566], [9.356, 1.676, 16.009], [0.819, 3.129, 19.672], [6.056, 7.482, 19.756], [7.821, 8.816, 21.75], [2.428, 4.957, 16.2], [0.811, 6.095, 21.942], [9.562, 10.231, 22.235], [0.813, 8.817, 21.749], [2.592, 5.728, 18.183], [9.58, 9.989, 20.055], [9.565, 8.863, 23.712], [2.561, 8.865, 23.705], [7.81, 2.32, 23.327], [2.559, 3.618, 23.698], [7.821, 9.946, 18.072], [6.03, 6.092, 18.252], [9.56, 3.616, 23.703], [4.31, 0.847, 21.939], [4.635, 9.301, 15.857], [0.546, 9.8, 17.876], [6.13, 9.976, 20.097], [9.557, 7.467, 19.791], [4.419, 8.814, 19.613], [10.026, 5.017, 13.946], [4.312, 6.099, 21.934], [0.626, 1.971, 18.011], [6.058, 3.616, 23.693], [2.695, 4.915, 20.044], [2.559, 10.233, 22.232], [7.838, 3.105, 16.354], [2.566, 6.422, 23.751], [0.851, 4.512, 18.189], [7.813, 0.843, 21.943], [9.42, 4.675, 20.012], [5.935, 1.834, 16.62], [8.285, 6.188, 14.024], [2.56, 1.177, 23.754], [9.425, 4.502, 16.038], [0.808, 0.845, 21.944], [4.308, 3.573, 21.739], [6.06, 10.234, 22.231], [6.069, 4.771, 20.057], [6.062, 6.423, 23.75], [3.438, 7.218, 14.993], [7.816, 3.568, 21.741], [7.813, 6.096, 21.939], [6.184, 0.675, 18.24], [4.293, 3.376, 19.706], [4.309, 2.323, 23.323], [4.314, 7.569, 23.329], [9.561, 6.421, 23.755], [9.562, 4.983, 22.227], [2.671, 2.301, 19.68], [0.812, 7.568, 23.334], [4.018, 7.155, 18.393], [6.063, 8.865, 23.703], [2.532, 9.417, 20.059], [4.312, 8.821, 21.747], [6.058, 1.176, 23.752], [0.69, 8.687, 19.545], [4.3, 3.139, 15.801], [1.315, 9.426, 14.675], [6.51, 3.816, 15.048], [4.539, 4.06, 11.548], [7.958, 2.006, 18.13], [9.588, 5.942, 18.275], [5.912, 2.18, 19.594], [7.147, 9.184, 11.32], [1.171, 7.119, 18.303], [0.213, 1.121, 14.45], [8.034, 8.102, 13.078], [7.492, 4.473, 17.914], [6.152, 5.588, 13.977], [2.575, 10.05, 16.519], [0.256, 3.17, 14.177], [4.376, 10.263, 18.215], [5.013, 8.666, 11.932], [9.498, 9.514, 13.662], [0.758, 3.308, 16.376], [2.181, 1.668, 15.666]]}, "notes_on_the_results": {"known_limit": "Where our DFT code holds a lanthanide's 4f shell in the core, it uses pslibrary's PAW files with an added f projector. That projector was set by agreement with VASP, so a repeat in VASP isn't wholly independent. "}, "run_times": ["melt and quench of 2 cells with the learned potential PET-MAD, 64 runs (164 atoms): 2,552 to 5,030 s each on 4 vCPUs (AMD EPYC, Intel Xeon).", "r²SCAN relaxation in our DFT code, 128 runs (164 atoms): 147 to 1,136 s each on 16 vCPUs (AMD EPYC, Intel Xeon).", "HSE06 single point in our DFT code, 4 runs (164 atoms): 464 to 1,301 s each on 16 vCPUs (AMD EPYC, Intel Xeon)."]}